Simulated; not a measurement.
{"formula": "AgP3O9", "space_group": "C222_1", "property": "lattice thermal conductivity", "of": {"temperature_K": 600}, "method": {"name": "the phonons' Boltzmann equation with three-phonon, four-phonon and isotope scattering but none by spins, and wave-like tunnelling between branches, on forces from r²SCAN", "program": "The DFT code, phono3py 4.13 and FourPhonon 1.3, with our own scripts for the force constants", "known_error": "In our tests near 300 K, some in PBEsol, crystals that were too anharmonic for this method or had imaginary modes came out at 0.3 to 4 times the measured value."}, "notes": ["The crystal is taken as perfectly ordered, and any mixing of its elements on one kind of site, as in a solid solution, would usually lower the conductivity, and greatly if their masses differ widely.", "An element's sites are numbered in the order in which the structure lists them.", "Wavevectors q are in the reciprocal axes of the conventional cell.", "The remaining notes are on the crystal's structure and ground state.", "r²SCAN can choose the wrong magnetic order, or give one to a crystal that really has none."], "caution": "Some of these results are doubtful; see the notes after them.", "values": {"conductivity_W_per_m_K": null}, "structure": {"cell": {"a": 9.382, "b": 9.817, "c": 6.907}, "sites": [["Ag", "4a", 0.2106, 0, 0], ["P", "4a", 0.7165, 0, 0], ["P", "8c", 0.0067, 0.2907, 0.4634], ["O", "4b", 0, 0.3503, 0.25], ["O", "8c", 0.0323, 0.1447, 0.0232], ["O", "8c", 0.1094, 0.3822, 0.9345], ["O", "8c", 0.1527, 0.325, 0.5403], ["O", "8c", 0.2023, 0.034, 0.6802]], "relaxed_in": "r²SCAN", "starting_structure": "a calculated one from the Alexandria database"}, "ground_state": {"method": "r²SCAN", "program": "dft", "energy_above_hull_meV_per_atom": 70, "magnetic_order": "antiferromagnetic"}, "notes_on_the_results": {"notes": ["The conductivity isn't settled, since the calculation gives its phonons a mean width of 11.9% of their frequencies, which is too wide for the method, whose limit is 8%. That width may be the method's error, since the crystal has stiff bonds, with phonons up to 1209 cm⁻¹, and where such bonds swing, as in a molecular ion, this method can overstate four-phonon scattering. Without four-phonon scattering, whose calculated rates are unsure once they are so high, the mean width would be 4.3%. The fitted force constants give no imaginary phonon.", "The solution itself came to 1.07 W/(m K), as a mean over directions. That and the figures below may be far off, and count as no values. In our tests, crystals that were too anharmonic mostly came out at 0.4 to 0.9 times their measured conductivities, but CuI at 4 times. The force constants were fitted to the forces in 36 randomly displaced supercells, with Born charges found by perturbation theory with PBEsol+U, on the crystal as relaxed in that, with a U of 5 eV on Ag.", "By direction, the solution came to 0.98 W/(m K) along a, 1.10 along b and 1.13 along c.", "The forces are those of the antiferromagnetic state that was calculated, at 0 K. Its spins then have less symmetry than the crystal, so the fit averages the force constants over their domains, and misses the harmonic forces by 0.7%. Heat that the spins carry is left out, and so is their scattering of phonons. That scattering would lower the lattice's part, above all where the spins are disordered. In our test at 300 K, MnF₂, MnO and MnTe, and NiO and Fe₂O₃ with a U, came out at 0.7 to 1.4 times their measured conductivities, but Cr₂O₃ at 3.4 times.", "The heat capacity is 2.90 MJ/(m³ K). In displacements as large as classical thermal motion's, the cubic forces are 21% of the harmonic ones. The strongest bonds set that figure, which says little of a loosely held atom. Over all the modes, most of which carry little heat, the phonons' widths are on average 11.9% of their frequencies, and would be 4.3% without four-phonon scattering. Four-phonon collisions make 45% of the scattering of those that carry the heat.", "Half of the heat is carried by phonons below 65 cm⁻¹, and nine tenths below 704, in a spectrum that reaches 1209 and whose widest gap runs from 812 to 942. Half is carried by free paths of over 1.1 nm, in modes that hold 1.4% of the heat capacity. Half is carried by phonons that are faster than 2.3 km/s, and half by those that live longer than 0.52 ps. These medians follow whichever modes still carry the heat, so more scattering can raise them.", "By frequency, in steps of 100 cm⁻¹ from zero, the shares of the heat are 57, 14, 11, 2, 3, 0, 0, 6 and 0%, with 5% above 900. By branch, counted from the lowest at each wavevector, the first 6 carry 15, 33, 5, 2, 1 and 1%, and the other 72 together 43%.", "These are the 8 modes with the largest shares of the heat on this mesh of 250 wavevectors, each with its number of equivalent wavevectors, its frequency, speed and lifetime, and their joint share: branch 2 at q = (1/5, 1/5, 0), ×4, 25 cm⁻¹, 2.5 km/s, 14 ps, 6.2%; branch 2 at q = (0, 0, 1/5), ×2, 23 cm⁻¹, 2.4 km/s, 13 ps, 4.4%; branch 2 at q = (0, 1/5, 1/5), ×4, 40 cm⁻¹, 3.7 km/s, 2.7 ps, 3.5%; branch 2 at q = (0, 1/5, 0), ×2, 27 cm⁻¹, 3.9 km/s, 6.0 ps, 3.5%; branch 1 at q = (0, 1/5, 1/5), ×4, 32 cm⁻¹, 3.1 km/s, 3.3 ps, 3.0%; branch 2 at q = (1/5, 0, 1/5), ×4, 38 cm⁻¹, 3.6 km/s, 2.4 ps, 2.9%; branch 1 at q = (1/5, 0, 1/5), ×4, 35 cm⁻¹, 3.1 km/s, 2.9 ps, 2.5%; branch 2 at q = (1/5, 0, 0), ×2, 27 cm⁻¹, 3.8 km/s, 3.6 ps, 2.2%. The modes nearest Γ also stand for the longer waves that the mesh misses, so their shares, and those of the lowest frequencies, depend on the mesh. The four-phonon rates are sampled at random, so the lifetime and share of a mode that is scattered mostly that way can be far off.", "It would be 66% higher without four-phonon scattering, the same with one isotope of each element, and the same by relaxation times, which treat every collision as resisting the flow. Tunnelling between modes gives 63% of it, or 0.67 W/(m K), which is left out of the shares of the heat above. Our own correction for the longest sound waves, which phono3py's mesh samples poorly, gives 5% of the conductivity. In grains of 100 nm, whose walls scatter every phonon, it is 1.04 W/(m K), or 97% as much. That includes 0.67 W/(m K) of tunnelling, which was calculated again with the walls' scattering added to the modes' widths. Of the heat in those grains, tunnelling aside, half is carried below 76 cm⁻¹ and nine tenths below 721, and the lowest three branches carry 50%. With tunnelling, the conductivity within such a grain is 0.96 W/(m K) along a, 1.07 along b and 1.11 along c. Tunnelling isn't calculated again for the mean values without four-phonon scattering and with one isotope of each element, but is held at 0.67 W/(m K).", "By the fitted force constants, the lowest optical mode at Γ is 67 cm⁻¹, with 59% of its kinetic energy on O (30% on O3 and 18% on O2), 21% on P (13% on P2) and 19% on Ag; and the lowest mode of the waves that double the cell, at q = (1/2, 1/2, 0), is 40 cm⁻¹, with 51% of its kinetic energy on O (16% on O4 and 15% on O5), 32% on Ag and 17% on P (11% on P2). A mode can be low because its atoms are heavy, so these shares needn't show which atom is held most loosely.", "At 600 K its phonons are strongly damped. Heat then also shifts their frequencies, which is left out, and can change the value by a third or more. The widths and the four-phonon share may be too high, and the conductivity too low, since the crystal has stiff bonds, with phonons up to 1209 cm⁻¹, and where such bonds swing, as in a molecular ion, this method can overstate four-phonon scattering.", "Its harmonic spectrum, by frozen waves, leaves it unsettled whether any mode is imaginary.", "The remaining notes are on the crystal's structure and ground state.", "Without a U, the gap in r²SCAN of a compound with moments on an open d shell can be several times too narrow."]}, "run_times": {"this_property": ["Drawing of randomly displaced supercells: 7 s on 4 vCPUs (AMD EPYC).", "r²SCAN single point, 40 runs (spin-polarised): from 25 s (156 atoms, 4 k-points) to 6.8 min (156 atoms, 18 k-points) on 16 vCPUs, summing to 76 min.", "PBEsol+U single point, 7 runs (52 atoms, spin-polarised): from 13 s (16 k-points) to 28 s (4×4×4 k-mesh) on 16 vCPUs, summing to 2.3 min.", "PBEsol+U search for the lowest filling of the orbitals (52 atoms, 6 k-points, spin-polarised, light settings): 1.7 min on 4 vCPUs (Intel Xeon).", "PBEsol+U relaxation (52 atoms, 3×3×3 k-mesh, spin-polarised, 10 steps): 83 s on 16 vCPUs (Intel Xeon).", "PBEsol+U single point with band energies, 3 runs (52 atoms, 4×4×4 k-mesh, spin-polarised): from 85 s (bands at 15 k-points) to 5.2 min (bands at 64 k-points) on 16 vCPUs (Intel Xeon), summing to 9.4 min.", "PBEsol+U DFPT permittivity and Born charges with their ground state (52 atoms, 4×4×4 k-mesh, further k-points of its own for the field's response, spin-polarised): 11 min on 16 vCPUs (Intel Xeon).", "phono3py and FourPhonon, phonon Boltzmann transport with three-phonon scattering and randomly sampled four-phonon processes, after a fit of force constants to given forces (26 atoms, 250 three-phonon q-points): 5.1 min on 16 vCPUs (AMD EPYC).", "Together these used 28 vCPU-hours."]}}